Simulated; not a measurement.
{"title": "On bare Cr₂O₃(01-12), SiCl₄ converts the oxide: one Cr atom leaves with Cl ligands, and the rest of the reagent stays", "sort": "conversion", "process": "A model of a step in thermal atomic layer etching. Materials and reagents are varied systematically, so this pair needn't be a known or workable etch.", "surface": "bare Cr₂O₃(01-12). The reacting atom is one of the top Cr atoms, chosen for its low coordination. It starts with 5 O as neighbours.", "notation": "Each energy is that of its equation's right side less the left, so it's negative where energy is released. What isn't in square brackets is a gas.", "series": [{"series": "On oxides, SiCl₄ converts the oxide: a metal atom leaves with Cl ligands, and the rest of the reagent stays", "what_changes": "the surface", "here": "bare Cr₂O₃(01-12)"}, {"series": "On bare Cr₂O₃(01-12), a reagent converts the oxide: one Cr atom leaves with Cl ligands, and the rest of the reagent stays", "what_changes": "the reagent", "here": "SiCl₄"}, {"series": "On bare Cr₂O₃(01-12), MCl₄ converts the oxide: one Cr atom leaves with Cl ligands, and the rest of the reagent stays", "what_changes": "the central atom M", "here": "Si"}], "method": {"slab": "The slab was cut from the crystal, at r²SCAN+rVV10's lattice, as a stoichiometric and nonpolar one whose ending the learned potential PET-MAD chose. Both its sides were relaxed in r²SCAN+rVV10 before its lowest atoms were held. Its ions start in high spin, in an antiferromagnetic order. The searches for lower electronic states keep that order, and no Hubbard U is used. For this record DFT relaxed all but the 40 held atoms of the slab's 150 (Cr₆₀O₉₀), in a periodic cell of 11.22 by 11.79 Å at 86° (1.32 nm²) that is 30 Å high.", "dft": "Plane-wave PAW DFT in our DFT code, with a cutoff of 570 eV (around which the plane waves fade out), the Γ point alone, Gaussian smearing of 0.02 eV and a dipole correction. Each gas is one molecule in a box, at the same cutoff. Structures were converged on r²SCAN+rVV10's own forces, to 0.03 eV/Å unless a doubt says otherwise, by our optimiser, in which a learned potential only chooses the next point. Each energy is then a single point with a search for lower electronic states, magnetic ones included. The values in HSE06-D3(BJ), rev-vdW-DF2, RPBE and ωB97M-V are such single points on r²SCAN+rVV10's structures, and not those methods' own minima or saddles. RPBE has no dispersion term, so can put a state that dispersion binds, as it does a large adsorbed molecule, far too high.", "search": "Each changed surface was searched with the potential PET-MAD-S 1.6, learned from r²SCAN without spin, with D3(BJ) added, in 432 relaxations from random starts, short hot dynamics, ligands placed anew and hops of anions. That potential was shown Ga in place of Cr. The lowest forms were then annealed and ranked again by a second learned potential, for further starts. Only forms in which every ligand is whole and bonded to some metal atom or the new centre, and no other metal atom has moved by over 1.6 Å, were counted. Those counts include a deeper search, from new starts and with more moves of anions, for the surface with 1 Si in place of its Cr atom, and 1 Cl adsorbed. Molecules' shapes and spins were searched with the learned potential OrbMol-v2. DFT relaxed the lowest one or few of each, and its own lowest is given. A lower form may exist."}, "known_errors": ["This sort of step hasn't been checked against measurements on surfaces.", "A search with twice the effort and another seed led DFT to a form of one of the changed surfaces over 0.1 eV lower in 11 of 46 repeated cases (by up to 1.33 eV). Those repeats were made without any deeper search. On halides, slabs with 1.5 to 2.1 times the atoms changed 12 cases' energies by 0.076 eV on average (2.1% of their mean size), and by at most 0.22. VASP, on the same structures and where it found the same total moments, changed 26 cases' energies by 0.035 eV on average (1.3% of their mean size), and by at most 0.18. A finer k-mesh changed 24 cases' energies by 0.007 eV on average (0.2% of their mean size), and by at most 0.08.", "With two or more ligands on the atom, one search alone can miss a far lower form. ", "Molecules and crystals passed our check of the changes between like cases, against measured or tabulated enthalpies, which include the vibrations that these energies lack. r²SCAN+rVV10's mean errors, with their shares of the enthalpies' mean size, were 0.17 eV (5%) for 19 sublimations of halides, 0.10 eV (9%) for 13 gaseous dimers and adducts, 0.31 eV (33%) for 9 gas reactions that each exchange two to four F for Cl (half of it from InF₃ alone) and 0.33 eV (35%) for 4 reactions that form gaseous acetylacetonates. In the first two groups its values mostly lie above the enthalpies. On r²SCAN+rVV10's structures the four shares were 4, 8, 50 and 52% in HSE06-D3(BJ); 11, 10, 39 and 46% in rev-vdW-DF2; 43, 42, 41 and 53% in RPBE; 4, 5, 35 and 24% in ωB97M-V.", "Energies are electronic ones, extrapolated to no smearing, with no zero-point, thermal or entropy terms and no spin–orbit coupling. They hold for this slab and coverage, and the slab's size wasn't varied for this case.", "These are differences between minima. No barrier was calculated, nor any decomposition of the ligands, and each gas is the one written molecule, though some would condense or form larger ones.", "A conversion counts from the free reagent and the bare surface, so it includes the binding of all that stays. The merely adsorbed reagent may lie far lower, so a negative value doesn't show that the oxide is etched."], "values": [{"quantity": "energy of the conversion", "definition": "[the starting surface] + SiCl₄ → [the surface with 1 Si in place of its Cr atom, and 1 Cl adsorbed] + CrCl₃", "eV": {"r²SCAN+rVV10": 0.43, "HSE06-D3(BJ)": 0.16, "rev-vdW-DF2": 0.37, "RPBE": 0.32, "ωB97M-V": 0.21}, "agreement": "The 4 methods with dispersion agree on the sign, and span 0.27 eV, or 63% of r²SCAN+rVV10's value. RPBE, without dispersion, has the same sign as r²SCAN+rVV10."}], "states": {"about": "All of these are r²SCAN+rVV10's, unless a key names another method. An atom's number is its place in the cell, and a bonded neighbour is any atom within about 1.3 times the sum of the covalent radii. Atoms' moments are Hirshfeld's. A slab's gap and edges are those of the whole thin slab at its k-points, surface states and underside included, so they aren't the material's own. Where a molecule has no bound empty level, its LUMO is a state of its box. The dipole is the whole cell's, and is positive where its positive end is on top. Numbers differ from state to state. Positions are those of the reacting atom, its ligands and their bonded neighbours, or of the atoms around a vacancy, with the vacuum along +z.", "each": [{"state": "the starting surface", "formula": "Cr₆₀O₉₀", "bonded_neighbours_Å": {"Cr60": "O133 1.88, O130 1.92, O131 1.94, O117 1.98, O127 2.04"}, "bonds_that_tie_it_to_the_surface_Å": {"Cr60": [1.88, 1.92, 1.94, 1.98, 2.04]}, "bader_charges_e": {"Cr60": 1.8}, "moments_muB": {"cell": 0.0, "Cr60": 2.66, "sizes on the other Cr": "2.56 to 2.66"}, "gap_eV": {"r²SCAN+rVV10": 1.7, "HSE06-D3(BJ)": 3.54}, "band_edges_from_the_vacuum_eV": {"r²SCAN+rVV10": {"highest_filled": -5.16, "lowest_empty": -3.45}, "HSE06-D3(BJ)": {"highest_filled": -6.39, "lowest_empty": -2.85}}, "dipole_e_Å": 0.0, "positions_Å": "Cr60 1.31 7.80 14.93; O117 2.99 8.68 14.37; O127 2.21 6.06 14.37; O130 0.54 7.76 13.18; O131 -0.12 6.57 15.38; O133 0.35 9.36 15.38"}, {"state": "SiCl₄", "formula": "SiCl₄", "bonded_neighbours_Å": {"Si1": "Cl3 2.02, Cl2 2.02, Cl5 2.02, Cl4 2.02"}, "bader_charges_e": {"Si1": 3.03, "Cl5": -0.76}}, {"state": "the surface with 1 Si in place of its Cr atom, and 1 Cl adsorbed", "formula": "Cr₅₉SiO₉₀Cl", "other_starts_relaxed_by_dft_lie_higher_by_eV": [0.07, 0.11, 0.13], "bonded_neighbours_Å": {"Si150": "O132 1.68, O129 1.73, O130 1.73, O116 1.77, O126 1.87, Cr13 2.52"}, "bonds_that_tie_it_to_the_surface_Å": {"Si150": [1.68, 1.73, 1.73, 1.77, 1.87]}, "ligands'_bonds_to_metal_atoms_Å": ["Cl: Cl151–Cr36 2.24"], "bader_charges_e": {"Si150": 3.27, "Cl151": -0.64}, "moments_muB": {"cell": -3.0, "Si150": -0.03, "sizes on the other Cr": "2.56 to 2.68"}, "gap_eV": {"r²SCAN+rVV10": 1.4, "HSE06-D3(BJ)": 3.02}, "band_edges_from_the_vacuum_eV": {"r²SCAN+rVV10": {"highest_filled": -5.75, "lowest_empty": -4.35}, "HSE06-D3(BJ)": {"highest_filled": -6.83, "lowest_empty": -3.81}}, "dipole_e_Å": -0.62, "positions_Å": "Cr13 0.31 5.76 13.60; Cr36 -1.94 6.61 15.12; O116 2.82 8.58 14.40; O126 2.16 6.21 14.40; O129 0.57 7.78 13.15; O130 0.05 6.72 15.30; O132 0.50 9.22 15.26; Si150 1.26 7.81 14.73; Cl151 -2.43 7.30 17.19"}, {"state": "CrCl₃", "formula": "CrCl₃", "bonded_neighbours_Å": {"Cr1": "Cl2 2.12, Cl3 2.12, Cl4 2.12"}, "bader_charges_e": {"Cr1": 1.52, "Cl2": -0.51, "Cl3": -0.51, "Cl4": -0.51}, "moments_muB": {"molecule": 3.0, "Cr1": 2.97}, "homo_lumo_gap_eV": {"r²SCAN+rVV10": 1.6, "HSE06-D3(BJ)": 3.29}, "positions_Å": "Cr1 7.63 8.34 7.61; Cl2 9.71 8.26 7.17; Cl3 6.33 7.13 6.43; Cl4 7.06 8.74 9.61"}]}, "run_times": ["r²SCAN+rVV10 relaxation in our DFT code, with the learned potential PET-MAD choosing the steps, 5 runs (150 to 151 atoms): 341 to 1,798 s each on 16 vCPUs (AMD EPYC, Intel Xeon).", "r²SCAN+rVV10 single point in our DFT code, with a search for lower electronic states, 5 runs (150 to 151 atoms): 132 to 456 s each on 16 vCPUs (AMD EPYC, Intel Xeon).", "search for low forms with the learned potential PET-MAD and D3(BJ), 4 runs (151 to 152 atoms): 1,536 to 3,098 s each on 16 vCPUs (AMD EPYC, Intel Xeon).", "search for low forms with the learned potential PET-MAD and D3(BJ) (150 atoms): 2,952 s on 32 vCPUs (AMD EPYC).", "rev-vdW-DF2 single point in our DFT code, with a search for lower electronic states, 2 runs (150 to 151 atoms): 69 to 251 s each on 16 vCPUs (AMD EPYC, Intel Xeon Platinum 8488C).", "RPBE single point in our DFT code, with a search for lower electronic states, 2 runs (150 to 151 atoms): 64 to 119 s each on 16 vCPUs (AMD EPYC, Intel Xeon).", "HSE06-D3(BJ) single point in our DFT code, with a search for lower electronic states (150 atoms): 34 s on one H200.", "ωB97M-V single point in our DFT code, with a search for lower electronic states (150 atoms): 69 s on one H200.", "search for a molecule's low forms with the learned potential OrbMol-v2, 2 runs (4 to 5 atoms): 13 to 14 s each on 8 vCPUs (AMD EPYC, Intel Xeon).", "r²SCAN+rVV10 relaxation of a molecule in our DFT code, with the learned potential OrbMol-v2 choosing the steps, 2 runs (4 to 5 atoms): 17 to 467 s each on 16 vCPUs (AMD EPYC, Intel Xeon).", "r²SCAN+rVV10 single point of a molecule in our DFT code, with a search for lower electronic states, 2 runs (4 to 5 atoms): 31 to 334 s each on 8 vCPUs (AMD EPYC, Intel Xeon).", "rev-vdW-DF2 single point of a molecule in our DFT code, with a search for lower electronic states, 2 runs (4 to 5 atoms): 20 to 40 s each on 8 vCPUs (AMD EPYC).", "RPBE single point of a molecule in our DFT code, with a search for lower electronic states, 2 runs (4 to 5 atoms): 10 to 18 s each on 8 vCPUs (AMD EPYC).", "HSE06-D3(BJ) single point of a molecule in our DFT code, with a search for lower electronic states (5 atoms): 25 s on 8 vCPUs (AMD EPYC).", "ωB97M-V single point of a molecule in our DFT code, with a search for lower electronic states (5 atoms): 87 s on 8 vCPUs (AMD EPYC).", "anneals by molecular dynamics, and relaxations with a learned potential, and not DFT (151 atoms): 138 s on one shared H100.", "HSE06-D3(BJ) single point in our DFT code, with a search for lower electronic states (151 atoms): 801 s on 16 vCPUs (AMD EPYC).", "ωB97M-V single point in our DFT code, with a search for lower electronic states (151 atoms): 3,000 s on 16 vCPUs (AMD EPYC).", "HSE06-D3(BJ) single point of a molecule in our DFT code, with a search for lower electronic states (4 atoms): 74 s on 16 vCPUs (Intel Xeon).", "ωB97M-V single point of a molecule in our DFT code, with a search for lower electronic states (4 atoms): 161 s on 16 vCPUs (Intel Xeon)."]}